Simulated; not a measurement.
{"formula": "Fe2Ni9Al", "space_group": "P4/mmm", "property": "electric field gradients and quadrupole couplings", "method": {"name": "r²SCAN", "program": "our DFT code", "known_error": "In our tests on 74 crystals, none a known magnet or with a U, 83 quadrupole couplings lay typically 10% from the measured ones, but small ones can be far off, and in four salts with nearly degenerate d orbitals Fe's Mössbauer splittings were mostly 1.6 to 3 times too large."}, "notes": ["The gradients are for atoms at rest. Vzz is the tensor's principal value of largest size. A coupling is the size of eQVzz/h, for the isotope's tabulated quadrupole moment Q (Stone, IAEA, INDC(NDS)-0833, 2021). A site's number counts its element's sites in the structure's order.", "The gradient at Ni1, Ni2, Ni3 and Ni4 is less sure than the known error says. In our repeats of gradients over 0.3 × 10²¹ V/m² that passed our other checks, our DFT code's and VASP's sizes differed by over a quarter at 17 of 48 sites of Ni and 12 of 44 of Ir, against 4% of all others.", "The gradients are those of the magnetic state, whose order, uneven filling of the orbitals or slight distortion can give a site a gradient or an asymmetry that the structure's symmetry forbids. Where it makes a site's atoms differ, the largest is given. An NQR line leaves out the hyperfine field of that order, which would split it.", "The remaining notes are on the crystal's structure and ground state.", "r²SCAN can give a metal moments that are too large, or that the real one lacks, and can choose the wrong order."], "caution": "Some of these results are doubtful; see the notes after them.", "values": {"sites": {"Fe": {"Vzz_1e21_V_per_m2": 0.34, "asymmetry": 0.0}, "Ni1": {"Vzz_1e21_V_per_m2": -1.11, "asymmetry": 0.0, "isotope": "61Ni", "quadrupole_coupling_size_MHz": 4.35, "highest_NQR_line_MHz": 2.17}, "Ni2": {"Vzz_1e21_V_per_m2": 1.04, "asymmetry": 0.3, "isotope": "61Ni", "quadrupole_coupling_size_MHz": 4.09, "highest_NQR_line_MHz": 2.07}, "Ni3": {"Vzz_1e21_V_per_m2": 0.75, "asymmetry": 0.0, "isotope": "61Ni", "quadrupole_coupling_size_MHz": 2.93, "highest_NQR_line_MHz": 1.46}, "Ni4": {"Vzz_1e21_V_per_m2": -0.2, "asymmetry": 0.6, "isotope": "61Ni", "quadrupole_coupling_size_MHz": 0.766, "highest_NQR_line_MHz": 0.405}, "Al": {"Vzz_1e21_V_per_m2": -0.05, "asymmetry": 0.0, "Vzz_axis": "along c", "isotope": "27Al", "quadrupole_coupling_size_MHz": 0.186, "highest_NQR_line_MHz": 0.056}}}, "structure": {"cell": {"a": 3.52, "c": 10.552}, "sites": [["Fe", "2g", 0, 0, 0.3332], ["Ni", "1c", 0.5, 0.5, 0], ["Ni", "2e", 0, 0.5, 0.5], ["Ni", "2h", 0.5, 0.5, 0.3341], ["Ni", "4i", 0, 0.5, 0.1693], ["Al", "1a", 0, 0, 0]], "relaxed_in": "r²SCAN", "starting_structure": "a calculated one from the Alexandria database"}, "ground_state": {"method": "r²SCAN", "program": "our DFT code", "energy_above_hull_meV_per_atom": 0, "magnetic_order": "ferromagnetic"}, "notes_on_the_results": {"notes": ["At Al, a coarser mesh of k-points changes the gradient by 22%.", "By Löwdin's projections, Al's p orbital along the axis of Vzz holds 0.93 electrons, and the two across it 0.87 each on average. These counts move charge from anions to cations, so they compare only between sites with like neighbours, and to about 0.03 electron. In our tests an imbalance of under 0.2 electron followed the gradient poorly.", "At Fe, Ni1, Ni2, Ni3 and Ni4, a coarser mesh of k-points may change the gradient by up to a quarter, or by 0.04 × 10²¹ V/m² where it is small."]}, "run_times": {"this_property": ["Our DFT code, r²SCAN single point with electric field gradients, 2 runs (12 atoms, spin-polarised): 26 s (726 k-points) and 53 s (1,352 k-points) on 16 vCPUs (AMD EPYC).", "Our DFT code, r²SCAN single point (12 atoms, 726 k-points, spin-polarised): 41 s on 16 vCPUs (AMD EPYC).", "Together these used 32 vCPU-minutes."]}}